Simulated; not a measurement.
{"formula": "Ba2CaBi2", "space_group": "Cmc2_1", "property": "point defect", "of": {"defect": "Ba on Ca's site"}, "method": {"name": "r²SCAN+rVV10 supercell at one k-point, searched from several starting structures in PBEsol, corrected for its size, and set against HSE06's band edges", "program": "VASP 6.6.1, with our DFT code for the band edges and the permittivity, and pydefect 0.10.1 for the correction"}, "notes": ["Charges from +2 to −2 were calculated, in a supercell of 50 atoms whose images lie 13.2 Å apart. There, at one mean-value k-point, away from Γ, VASP relaxed 15 defect structures with PBEsol, and then, with r²SCAN+rVV10, the best at each charge that the defect held. A relaxation stops, often at its first step in the second functional, once it is predicted to gain under 4 meV more in the first or 8 meV in the second, and that gain is counted. One that runs out of steps may have up to 50 meV left. The size correction (after Kumagai and Oba) uses a static permittivity of 14.4 to 15.3 by axis.", "An electron that might trap itself beside it wasn't sought. Only the nearest neighbours are listed, so longer bonds may be left out.", "The remaining notes are on the crystal's structure and ground state.", "Without spin–orbit coupling, the gap in r²SCAN+rVV10 of a compound of Pb, Bi or Po can be far wider than the real one, as it is in PbTe and Bi₂Te₃.", "With spin–orbit coupling a gap in r²SCAN+rVV10 is usually too narrow, so it needn't be nearer the real one than the gap without."], "values": {"host_band_gap_eV": 1.36, "stable_charges": [0], "transition_levels": [], "formation_energy_with_fermi_level_at_valence_band_top_eV": {"0": 0.67}, "formation_energy_with_fermi_level_in_mid_gap_eV": 0.67, "growth_for_these_energies": {"favours_the_defect": "most", "chemical_potentials_from_elements_at_0_K_eV": {"Ba": -0.83, "Ca": -0.72}, "in_equilibrium_with": ["solid Ba₃Bi₂ (structure by analogy)", "solid BaCa₂Bi₂ (structure by analogy)"]}}, "structure": {"cell": {"a": 5.169, "b": 19.292, "c": 8.694}, "sites": [["Ba", "4a", 0, 0.0361, 0], ["Ba", "4a", 0, 0.2018, 0.3338], ["Ca", "4a", 0, 0.404, 0.1521], ["Bi", "4a", 0, 0.1762, 0.7428], ["Bi", "4a", 0, 0.438, 0.7903]], "relaxed_in": "r²SCAN+rVV10", "starting_structure": "a calculated one from the Alexandria database"}, "ground_state": {"method": "r²SCAN+rVV10", "program": "our DFT code", "energy_above_hull_meV_per_atom": 1, "magnetic_order": "none"}, "notes_on_the_results": {"notes": ["Aligned by the mean electrostatic potential, HSE06's valence-band top lies 0.15 eV below r²SCAN+rVV10's, and its conduction-band bottom 0.11 eV above r²SCAN+rVV10's, whose gap is 1.11 eV with the supercell's settings. These values leave out spin–orbit coupling, which narrows the ground state's gap by 0.37 eV. Unless it is said below, a deep level stays put while those edges move, so its depth changes by that edge's shift.", "The defect is neutral at every Fermi level, with no level in the gap.", "At a charge of 0, it has 4 Bi at 3.32 to 3.43 Å and 2 Ba at 3.92 Å, where Ca had 4 Bi at 3.11 to 3.28 Å and 2 Ba at 3.86 Å.", "These energies put the crystal 1 meV per atom above its competing phases of other formulas, which is within the functional's error, so it is taken as level with them, which narrows the chemical potentials' range or fixes them."], "on_the_method": {"known_error": "This sort of defect wasn't checked systematically, but donors' levels deeper than 0.1 eV were 0.4 eV from measured ones on average, and anion vacancies' 0.6 eV; formation energies were 0.5 eV off for Schottky and Frenkel pairs, nearly all in halides, and a like calculation of neutral oxygen vacancies was 0.8 eV off."}}, "run_times": {"this_property": ["Our DFT code, r²SCAN single point, 2 runs (10 atoms): 14 s (24 k-points) and 33 s (120 k-points) on 4 vCPUs (AMD EPYC).", "Our DFT code, r²SCAN single point with band energies, 2 runs (10 atoms, 24 k-points): 16 s (bands at 8 k-points) and 36 s (bands at 49 k-points) on 4 vCPUs (AMD EPYC).", "Our DFT code, HSE06 single point with band energies (10 atoms, 48 k-points, bands at 1 k-point): 1.8 min on 32 vCPUs (AMD EPYC).", "Our DFT code, r²SCAN single point with band energies (10 atoms, 48 k-points, bands at 4 k-points): 19 s on 4 vCPUs (AMD EPYC).", "Our DFT code, r²SCAN DFPT Γ-point phonons, permittivity and Born charges with their ground state (10 atoms, 48 k-points, 324-point k-mesh for the density and further k-points of its own for the field's response): 2.6 min on 16 vCPUs (AMD EPYC).", "pydefect, finite-size charge corrections, 13 runs: 2 s each on 4 vCPUs (AMD EPYC), summing to 26 s.", "Its runs, timed or not, include those on the perfect crystal, and any on an element, but not those behind its hull of competing phases."]}}